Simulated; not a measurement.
{"property": "energy of a planar fault", "host": "SiC", "host_structure": "4H", "fault": "stacking fault (3,3) on (0 0 0 1)", "series": ["The stacking fault (3,3) on (0 0 0 1) in 4H crystals", "Planar faults in 4H-SiC"], "definition": "The energy is the excess over the perfect crystal, for each unit of the fault's area. The fault's numbers are Zhdanov's, counted towards the Si face. A negative energy means that the faulted crystal lies below the perfect one.", "method": "r²SCAN, with plane waves and PAW, in a periodic cell of 44 atoms with no vacuum, and one fault in its 55 Å. The stacking defines the structure, so none was searched for. The atoms and the cell relaxed along the normal, keeping the threefold symmetry. The plane waves faded out smoothly about a cutoff of 390 eV, with Gaussian smearing of 0.01 eV, and energies are taken to zero width. It was relaxed on 9×9×1 k-points, and its energy is on 15×15×1. The DFT code's search for lower electronic states ran on each final structure, and included magnetic ones. HSE06, PBEsol and LDA repeated it as single points on r²SCAN's structures, at 390, 390 and 390 eV. The structures were scaled by 1.000 for PBEsol and 0.994 for LDA, which brings the pure host to that functional's own volume. HSE06 took the coarser mesh, and its energies add r²SCAN's change from that to the finer one. TASK gave band edges alone. There is no spin–orbit coupling, and no vibration or temperature. Neighbours are listed out to 2.30 Å, or to 1.22 times the nearest one's distance if that is more.", "known_errors": "Against measured intrinsic, I2 and single Shockley faults in 20 semiconductors, the median error was 10% (6 mJ/m²) in r²SCAN, 11% in HSE06, 18% in PBEsol and 29% in LDA. r²SCAN missed by a factor of 1.7 to 4.6 in ZnO, where it was low, and in GaN, InN, BeO, ZnS and ZnSe, where it was high. Other stackings' energies weren't checked. Cells half as long again moved 14 faults' energies by 1.2 mJ/m² (0.5%) on average, and at most by 9 (2.5%).", "fault_energy_mJ_per_m2": {"r2SCAN": -3.6, "HSE06": 1.7, "PBEsol": 5.1, "LDA": 4.5}, "agreement": "The methods disagree on the sign. They span 8.7, or 234% of their mean size.", "band_edges": {"about": "These are one-electron levels of the repeated cell, with no exciton. Each shift is from the perfect crystal's edge, aligned by the atoms' potentials midway between faults, and a narrowing over the gap means that the bands overlap. r²SCAN looked for the edges at the crystal's valleys and along lines of the plane's zone, and the other functionals took its best k-points, which are in the cell's first two reciprocal vectors. A share is a level's within 10 Å of a fault's middle, where 36% of the atoms lie. A level that the fault binds weakly or repels depends on the faults' spacing, and on the field that their steps of potential leave between them. A shift away from the gap comes from the repetition, and a lone fault has none. Against 12 measured falls of an exciton's energy at stacking faults, HSE06's narrowing had a median error of 23% (0.03 eV). It was within 15% for six of seven faults in 4H-SiC and 78% too large for the (4,1) fault, and 31 to 52% too small in GaN, ZnO and GaAs. Other boundaries' levels weren't checked. Cells half as long again moved five narrowings by 0.02 eV (14%) on average, and more than doubled 3C-SiC's, which is polar.", "HSE06": {"perfect_gap_eV": 3.139, "narrowing_eV": 0.254, "last_filled_level": {"shift_eV": 0.013, "share_near_a_fault": 0.32, "k_in_the_plane": [0.0, 0.0]}, "first_empty_level": {"shift_eV": -0.241, "share_near_a_fault": 0.95, "k_in_the_plane": [0.5, 0.0]}}, "r2SCAN": {"perfect_gap_eV": 2.607, "narrowing_eV": 0.239, "last_filled_level": {"shift_eV": 0.013, "share_near_a_fault": 0.33, "k_in_the_plane": [0.0, 0.0]}, "first_empty_level": {"shift_eV": -0.226, "share_near_a_fault": 0.94, "k_in_the_plane": [0.5, 0.0]}}, "TASK": {"perfect_gap_eV": 2.961, "narrowing_eV": 0.267, "last_filled_level": {"shift_eV": 0.017, "share_near_a_fault": 0.34, "k_in_the_plane": [0.0, 0.0]}, "first_empty_level": {"shift_eV": -0.25, "share_near_a_fault": 0.95, "k_in_the_plane": [0.5, 0.0]}}, "agreement_on_the_narrowing": "The methods agree on the sign. They span 0.028, or 11% of their mean size."}, "rise_in_an_electron's_potential_energy_across_the_fault_towards_the_cation_face_eV": {"r2SCAN": -0.127, "HSE06": -0.128, "PBEsol": -0.123, "LDA": -0.124}, "at_the_fault_r2SCAN": {"energy_for_each_cell_of_the_plane_meV": -1.9, "area_of_that_cell_ang2": 8.2, "on_the_coarser_mesh_mJ_per_m2": -3.6, "expansion_along_the_normal_ang": -0.008, "layers_by_cubic_or_hexagonal_stacking": "hchchchchcchcchchchchc", "nearest_inequivalent_atoms": [{"element": "C", "height_ang": -4.09, "stacking": "cubic", "neighbours_ang": "3 Si at 1.884, 1 Si at 1.889", "bader_charge_e": -2.89}, {"element": "Si", "height_ang": -3.47, "stacking": "cubic", "neighbours_ang": "3 C at 1.884, 1 C at 1.889", "bader_charge_e": 2.89}, {"element": "C", "height_ang": -1.58, "stacking": "cubic", "neighbours_ang": "4 Si at 1.887", "bader_charge_e": -2.89}, {"element": "Si", "height_ang": -0.95, "stacking": "hexagonal", "neighbours_ang": "3 C at 1.886, 1 C at 1.895", "bader_charge_e": 2.89}, {"element": "C", "height_ang": 0.95, "stacking": "hexagonal", "neighbours_ang": "3 Si at 1.883, 1 Si at 1.895", "bader_charge_e": -2.89}, {"element": "Si", "height_ang": 1.57, "stacking": "cubic", "neighbours_ang": "3 C at 1.883, 1 C at 1.889", "bader_charge_e": 2.9}, {"element": "C", "height_ang": 3.46, "stacking": "cubic", "neighbours_ang": "3 Si at 1.884, 1 Si at 1.889", "bader_charge_e": -2.89}, {"element": "Si", "height_ang": 4.09, "stacking": "cubic", "neighbours_ang": "3 C at 1.884, 1 C at 1.889", "bader_charge_e": 2.89}]}, "perfect_crystal_r2SCAN": {"space_group": "P6_3mc (186)", "unstrained_cell_to_which_the_indices_refer": {"a_ang": 3.078, "b_ang": 3.078, "c_ang": 10.076, "alpha": 90.0, "beta": 90.0, "gamma": 120.0}, "bulk_modulus_at_fixed_shape_and_sites_GPa": 227, "unstrained_gap_eV": 2.61, "atoms": [{"element": "C", "neighbours_ang": "3 Si at 1.883, 1 Si at 1.895", "bader_charge_e": -2.89}, {"element": "Si", "neighbours_ang": "3 C at 1.883, 1 C at 1.889", "bader_charge_e": 2.9}, {"element": "C", "neighbours_ang": "4 Si at 1.887", "bader_charge_e": -2.89}, {"element": "Si", "neighbours_ang": "3 C at 1.886, 1 C at 1.895", "bader_charge_e": 2.89}]}, "structure_r2SCAN": {"space_group": "P3m1 (156)", "cell_ang": [[3.078, 0.0, 0.0], [1.539, 2.665, 0.0], [0.0, 0.0, 55.413]], "atoms_ang": ["Si 0.000 0.000 0.004", "C 0.000 0.000 1.899", "Si 1.539 0.888 2.523", "C 1.539 0.888 4.411", "Si 3.078 1.777 5.042", "C 3.078 1.777 6.937", "Si 1.539 0.888 7.561", "C 1.539 0.888 9.449", "Si 0.000 0.000 10.081", "C 0.000 0.000 11.975", "Si 1.539 0.888 12.599", "C 1.539 0.888 14.488", "Si 3.078 1.777 15.119", "C 3.078 1.777 17.013", "Si 1.539 0.888 17.638", "C 1.539 0.888 19.526", "Si 0.000 0.000 20.157", "C 0.000 0.000 22.052", "Si 1.539 0.888 22.676", "C 1.539 0.888 24.565", "Si 3.078 1.777 25.191", "C 3.078 1.777 27.080", "Si 0.000 0.000 27.711", "C 0.000 0.000 29.605", "Si 3.078 1.777 30.230", "C 3.078 1.777 32.119", "Si 1.539 0.888 32.745", "C 1.539 0.888 34.633", "Si 0.000 0.000 35.264", "C 0.000 0.000 37.159", "Si 1.539 0.888 37.783", "C 1.539 0.888 39.671", "Si 3.078 1.777 40.303", "C 3.078 1.777 42.197", "Si 1.539 0.888 42.821", "C 1.539 0.888 44.709", "Si 0.000 0.000 45.341", "C 0.000 0.000 47.235", "Si 1.539 0.888 47.859", "C 1.539 0.888 49.748", "Si 3.078 1.777 50.379", "C 3.078 1.777 52.274", "Si 1.539 0.888 52.898", "C 1.539 0.888 54.786"]}, "run_times": ["r²SCAN relaxation of the perfect crystal, in the DFT code (8 atoms): 12 s on 8 vCPUs (AMD EPYC).", "r²SCAN relaxation of a fault, with single points of it and of the perfect crystal, in the DFT code (44 atoms): 70 s on 16 vCPUs (AMD EPYC).", "HSE06 single points on r²SCAN's structures, in the DFT code (48 atoms): 20 s on one H100.", "PBEsol search for the perfect crystal's volume, in the DFT code (8 atoms): 4 s on 8 vCPUs (AMD EPYC).", "PBEsol single points on r²SCAN's structures, in the DFT code (44 atoms): 22 s on 16 vCPUs (AMD EPYC).", "LDA search for the perfect crystal's volume, in the DFT code (8 atoms): 5 s on 8 vCPUs (AMD EPYC).", "LDA single points on r²SCAN's structures, in the DFT code (44 atoms): 20 s on 16 vCPUs (AMD EPYC).", "TASK single points on r²SCAN's structures, in the DFT code (44 atoms): 61 s on 16 vCPUs (AMD EPYC)."]}